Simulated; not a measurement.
{"title": "A matched pair for the selective deposition of HfO₂: HfCl₄, with Si(nPr)Cl₃ as the inhibitor, on W(110) and on Si₃N₄", "precursor": "HfCl₄ [hafnium tetrachloride]", "inhibitor": "Si(nPr)Cl₃ [trichloro(propyl)silane]", "co-reactant": "H₂O [water]", "series": ["Selective deposition: each precursor, after Si(nPr)Cl₃ [trichloro(propyl)silane], on two surfaces. The first is bare W(110), and the second is amorphous Si₃N₄ with 4.3 NH₂ and 4.3 NH per nm²", "Selective deposition: HfCl₄ [hafnium tetrachloride], after each inhibitor, on two surfaces. The first is bare W(110), and the second is amorphous Si₃N₄ with 4.3 NH₂ and 4.3 NH per nm²"], "method": "Plane-wave PAW DFT, on periodic slabs. Learned potentials quenched any glass and proposed the poses and paths, and r²SCAN+rVV10 refined the lowest, so it gives the structures, bond lengths and charges. The other functionals' energies are single points on those structures, with hybrids only where the slab has a gap. A lower pose or path may exist, and only a few sorts of first reaction were searched. On a layer those were up to three sorts at what is left of the surface, and one attack on the inhibitor.", "known_errors": "Such calculations failed our test of whether they predict a measured selectivity. A kinetic rule, which we fixed beforehand, turned their energies into a call of growth on one surface, on the other, or with no selectivity. It was right for 22 of 50 published cases (44%), where always saying “no selectivity” is right for 25. Of the 25 selective cases it got 6 and had 3 backwards, and it called 9 of the other 25 selective. Where all the functionals agreed it was right for 19 of 38. On 24 further cases it got 11, as does that same guess. This tests the slabs, the energies and that rule together, and says nothing of any one energy's accuracy. The simpler comparisons of rates that are given here weren't tested themselves, and neither they nor the methods' agreement should be read as a forecast of whether or where a film grows. Each surface is one small, ideal patch, which is taken to stay as it is. A rate is that of the most reactive site that was found, however scarce, so a face with few such sites can seem as reactive as one with many. Steps, grain boundaries, dirt, later reactions, the precursor's decomposition in the gas and the growth of nuclei are left out, so a ratio of first steps' rates isn't a film's selectivity. This method's transition states missed our check against measurements: r²SCAN+rVV10 put 18 of 19, mostly of small molecules on silicon and metals, lower against the gas than experiments do, and was off by 0.38 eV on average (76% of their mean size, or 3.7 decades in a rate at 250 °C), and rev-vdW-DF2 by 0.30 eV (59%). A second check judged r²SCAN+rVV10's mean errors by pass marks that we fixed beforehand. Its measurements are mostly of small molecules, and its desorptions mostly of weakly bound ones, near 200 K. The 55 free-energy barriers to desorption from metals were 22% off, mostly too high, which passes, but is no better than guessing one value for all (rev-vdW-DF2 was 30% off, mostly too low, and misses). Without Au and Ag r²SCAN+rVV10's error is 32%, which would miss. The 31 on bare oxides and graphite were 18% off, which passes (rev-vdW-DF2 was 29% off, and misses). The 20 prefactors of desorption were 1.5 decades off, mostly too high, which only just passes, but is no better than guessing one value for all. The 16 free-energy barriers to a first reaction on metals were 26% off, mostly too low, which misses (rev-vdW-DF2 was 26% off, mostly too low, and misses). The 14 free-energy barriers to a layer's decomposition on metals were 51% off, mostly too high, which misses, and is no better than guessing one value for all (rev-vdW-DF2 was 50% off, and misses). The worst was four times too high, in a perfect layer that left its fragments no free site, and 3 more layers gave no value. The 10 chances that a precursor reacts at a collision were 4.2 decades off, too high in 8, which misses, and is no better than guessing one value for all (rev-vdW-DF2 was 4.0 decades off, too high in 8, and misses). About half of those references are our estimates from the dose that saturates a face, whereas the calculation is for its best site. The 12 chances that H₂ or CH₄ reacts at a collision with a metal were 1.6 decades off, too high in 12, which passes (rev-vdW-DF2 was 1.0 decades off, too high in 10, and passes). The 43 full layers' densities were 27% off, which misses. On metals the outcome was right for 42 of 43 molecules that react on heating, and 18 of 27 that leave whole, which misses. Another 5 of its slowest cases hadn't ended. No rate was checked for a precursor of Mo, Ru or Hf, on a native oxide, or for any precursor on a layer. The Si₃N₄ slab isn't in its lowest form. The values here count from the slab as it was prepared, unless they say otherwise.", "definitions": "Energies are electronic ones, in eV, with no zero-point term. A binding energy, a top and a reaction energy count from the surface and the molecule apart, and are negative where they lie lower. A reaction's top is its highest saddle, or what stands in for one, and its products may lie higher still. Its barrier is that top above the whole molecule's bound state, as it's given. No barrier was searched between that state and the gas or a path's start, so the desorption barrier is taken as the binding's size. A reaction's values are those of the site where its path was followed, and its product may lie lower at another. A table of the fastest reaction's rates takes each method's own fastest at each temperature. But on a layer each reaction's way in from the gas was followed too, and gives the top where it's the harder step. A layer's loss counts from the intact layer, with any co-reactant apart. It's that of one of the better-held molecules, so a weaker one may go sooner, and the last ones later. A method that has no value for it is given r²SCAN+rVV10's in the fates. Those and the uptakes are a freshly dosed layer's, before any co-reactant. A star marks what is bound to the surface, and ·H a molecule or ligand that has taken up a hydrogen.", "rates": {"about": "Rates are by transition-state theory, from each named method's energies on r²SCAN+rVV10's structures, with a value for each temperature. The spread is the range of the methods' logarithms. rev-vdW-DF2 and optB88-vdW are close kin, so their agreement shows little. Gases are ideal, with their translation, rigid rotation, symmetry number and spin. Calculated vibrations are r²SCAN+rVV10's harmonic ones, of the whole molecule and of the surface's light atoms that it engages. A small imaginary one counts as real, and any under 50 cm⁻¹ is raised to that. Vibrations from the clean face are r²SCAN+rVV10's harmonic ones for the same sort of state without the inhibitor, so they leave out any entropy that crowding takes. Estimated vibrations come from a rule of ours, which turns a gas's rigid motions into soft vibrations and is fitted to calculated ones, so their prefactors are only typical ones. On 919 calculated states, most of them outside that fit, it misses the free energy's thermal part by 12% on average (about 13-fold in a rate at 280 °C), and by far more with bulky ligands, so it's shifted to match a like calculated state where there is one. Every site is taken to cover 0.2 nm², to match the calculated one, to ignore its neighbours and to trap each molecule that strikes it while it's empty. Desorption follows from that by detailed balance. “At once” marks a constant over kT/h, about 10¹³ s⁻¹, where this theory fails and no spread is given. A reaction's rate is how fast an unreacted site is converted for good, if that were its only reaction. A product can fall back until its by-product leaves, or until a further step uses it up, which is assumed to take a second. Only the time that a site spends unreacted is counted, so a rate can exceed that step's. A reaction with no barrier, whose product lies below the bound molecule, is taken straight from the gas, with no wait as that molecule, so its rate is an upper limit. A layer's group that leaves as a molecule counts as lost only once it's in the gas. The rate includes the wait for a molecule, so it can't exceed the collisions, and methods that all reach that limit may still differ on the barrier. Tunnelling, other conformers and a weakly bound molecule's free gliding are left out, so the spread isn't the whole error. These are single steps on an ideal face, and not rates of growth.", "celsius": [150, 250, 350], "pressures_Pa": {"precursor": 10, "inhibitor": 100, "co-reactant": 100}}, "surfaces": {"W(110)": {"is": "bare W(110)", "work_function_eV": {"r²SCAN+rVV10": 4.99}}, "Si₃N₄": {"is": "amorphous Si₃N₄ with 4.3 NH₂ and 4.3 NH per nm²", "note": "This is one patch of 1.2 nm² of one glass, whose sites differ from each other and from other patches'. Its top has tetrahedra that share an edge, which may be unusually reactive.", "slab's_band_edges_from_the_vacuum_eV": {"r²SCAN+rVV10": {"highest_filled": -4.53, "lowest_empty": -0.76}, "HSE06-D3(BJ)": {"highest_filled": -5.15, "lowest_empty": -0.75}}}}, "precursor_on_the_clean_surfaces": {"W(110)": {"cell": "1.13 nm², 64 atoms before the gas, 3×3 k-points and 510 eV", "whole_molecule": {"held_by": "4 bonds between its Hf and the face's W and 3 bonds between its Cl and the face's W", "shortest_distances_Å": {"its Hf to the face's W": 2.76, "its Cl to the face's W": 2.51}, "its_most_stretched_bond": "Hf–Cl, by 10%", "bader_charge_of_the_bound_molecule_e": -0.65, "binding_energy_eV": {"r²SCAN+rVV10": -3.09, "rev-vdW-DF2": -2.74, "optB88-vdW": -2.7, "spread": "0.39 eV (13%)"}, "vibrations": "calculated", "desorption": {"log10_prefactor_per_second_at_250_C": 17.4, "log10_rate_constant_per_second": {"r²SCAN+rVV10": [-18.1, -11.3, -6.7], "rev-vdW-DF2": [-14.0, -8.0, -3.9], "optB88-vdW": [-13.5, -7.6, -3.6], "spread": [4.6, 3.7, 3.1]}}}, "fastest_reaction_by_r²SCAN+rVV10_at_250_C": {"equation": "HfCl₄ → HfCl₃* + Cl*", "doubts": ["Some of these results are doubtful; see the notes after them."], "sort": "scission of its Hf–Cl bond", "lengths_at_its_top_Å": {"Hf–Cl, parting": 3.27}, "bader_charge_of_the_gas's_atoms_at_its_end_e": -1.16, "reaction_energy_eV": {"rev-vdW-DF2": -2.66, "optB88-vdW": -2.48}, "vibrations": "calculated", "log10_prefactor_per_second_at_250_C": 12.2, "notes_on_the_results": {"doubts": ["By r²SCAN+rVV10 at 250 °C its product mostly falls back, so its rate rests on the assumed further step, and would be higher if that is quicker, as when its parts move apart on the metal or one of them desorbs."]}}}, "Si₃N₄": {"cell": "1.16 nm², 105 atoms before the gas, 1×1 k-points and 510 eV", "whole_molecule": {"held_by": "2 bonds between its Hf and the face's N and 1 hydrogen bond between its Cl and the face's H", "shortest_distances_Å": {"its Hf to the face's N": 2.32, "its Cl to the face's H": 2.37}, "its_most_stretched_bond": "Hf–Cl, by 7%", "bader_charge_of_the_bound_molecule_e": -0.2, "binding_energy_eV": {"r²SCAN+rVV10": -2.08, "rev-vdW-DF2": -1.84, "optB88-vdW": -2.03, "HSE06-D3(BJ)": -2.35, "ωB97M-V": -2.29, "spread": "0.51 eV (25%)"}, "vibrations": "calculated", "desorption": {"log10_prefactor_per_second_at_250_C": 17.7, "log10_rate_constant_per_second": {"r²SCAN+rVV10": [-5.6, -1.1, 1.9], "rev-vdW-DF2": [-2.8, 1.1, 3.8], "optB88-vdW": [-5.0, -0.7, 2.3], "HSE06-D3(BJ)": [-8.9, -3.8, -0.3], "ωB97M-V": [-8.2, -3.2, 0.1], "spread": [6.1, 4.9, 4.1]}}}, "fastest_reaction_by_r²SCAN+rVV10_at_250_C": {"equation": "N–H* + HfCl₄ → N–HfCl₃* + HCl", "sort": "exchange of its Cl with the face's N–H", "lengths_at_its_top_Å": {"N–H, parting": 1.52, "Hf–Cl, parting": 4.18, "Hf–N, forming": 2.13}, "reaction_energy_with_the_by_product_in_the_gas_eV": {"r²SCAN+rVV10": -0.81, "rev-vdW-DF2": -0.64, "optB88-vdW": -0.76, "HSE06-D3(BJ)": -1.02, "ωB97M-V": -0.99, "spread": "0.38 eV (47%)"}, "desorption_barrier_of_the_by_product_eV": {"r²SCAN+rVV10": 0.48, "rev-vdW-DF2": 0.44, "optB88-vdW": 0.48, "HSE06-D3(BJ)": 0.49, "ωB97M-V": 0.37, "spread": "0.12 eV (25%)"}, "vibrations": "calculated", "log10_prefactor_per_second_at_250_C": 12.0}}}, "inhibitor_on_the_clean_surfaces": {"W(110)": {"cell": "1.13 nm², 64 atoms before the gas, 3×3 k-points and 510 eV", "whole_molecule": {"held_by": "2 bonds between its Cl and the face's W", "shortest_distances_Å": {"its Cl to the face's W": 2.72}, "bader_charge_of_the_bound_molecule_e": -0.12, "binding_energy_eV": {"r²SCAN+rVV10": -1.0, "rev-vdW-DF2": -0.82, "optB88-vdW": -0.89, "spread": "0.18 eV (18%)"}, "vibrations": "calculated", "desorption": {"log10_prefactor_per_second_at_250_C": 17.6, "log10_rate_constant_per_second": {"r²SCAN+rVV10": [6.6, 8.7, 10.1], "rev-vdW-DF2": [8.8, 10.5, 11.6], "optB88-vdW": [7.9, 9.8, 11.0], "spread": [2.2, 1.8, 1.5]}}}, "fastest_reaction_by_r²SCAN+rVV10_at_250_C": {"equation": "Si(nPr)Cl₃ → SiC₃H₇* + Cl* + Cl* + Cl*", "doubts": ["Its top is the highest structure on the lowest way through all that DFT's search calculated, and may be no true saddle.", "Some of these results are doubtful; see the notes after them."], "sort": "a reaction in which its Si–Cl bond parts", "lengths_at_its_top_Å": {"Si–Cl, parting": 2.11}, "bader_charge_of_the_gas's_atoms_at_its_end_e": -2.1, "reaction_energy_eV": {"r²SCAN+rVV10": -5.73, "rev-vdW-DF2": -5.09, "optB88-vdW": -4.9, "spread": "0.83 eV (14%)"}, "vibrations": "calculated and estimated", "log10_prefactor_per_second_at_250_C": 12.2, "notes_on_the_results": {"doubts": ["An approximate top stands in for its transition state, so its rate is rough.", "Its reaction energy is that of a lower form of the product, to which no way was calculated."]}}, "other_reactions": [{"equation": "Si(nPr)Cl₃ → SiC₃H₇Cl* + Cl* + Cl*, in which further bonds part too", "doubts": ["Some of these results are doubtful; see the notes after them."], "r²SCAN+rVV10": {"reaction_energy_eV": -4.01}, "notes_on_the_results": {"doubts": ["Another proposed path, which might be lower, came to nothing in DFT.", "Bonds other than its own changed too, and the energies include that.", "Its reaction energy is that of a lower form of the product, to which no way was calculated."]}}]}, "Si₃N₄": {"cell": "1.16 nm², 105 atoms before the gas, 1×1 k-points and 510 eV", "whole_molecule": {"held_by": "no bond or hydrogen bond, going by distances", "shortest_distances_Å": {"its Cl to the face's H": 2.68}, "bader_charge_of_the_bound_molecule_e": -0.02, "binding_energy_eV": {"r²SCAN+rVV10": -0.68, "rev-vdW-DF2": -0.61, "optB88-vdW": -0.82, "HSE06-D3(BJ)": -0.84, "ωB97M-V": -0.75, "spread": "0.23 eV (34%)"}, "vibrations": "calculated", "desorption": {"log10_prefactor_per_second_at_250_C": 17.5, "log10_rate_constant_per_second": {"r²SCAN+rVV10": [10.6, 12.0, 12.8], "rev-vdW-DF2": [11.5, 12.6, "at once"], "optB88-vdW": [8.9, 10.6, 11.7], "HSE06-D3(BJ)": [8.8, 10.4, 11.6], "ωB97M-V": [9.8, 11.2, 12.2], "spread": [2.7, 2.2, null]}}}, "fastest_reaction_by_r²SCAN+rVV10_at_250_C": {"equation": "N–H* + Si(nPr)Cl₃ → N–Si(nPr)Cl₂* + HCl", "sort": "exchange of its Cl with the face's N–H", "lengths_at_its_top_Å": {"N–H, parting": 1.02, "Si–Cl, parting": 2.15, "Si–N, forming": 2.12}, "vibrations": "calculated", "log10_prefactor_per_second_at_250_C": 10.5}}}, "inhibitor_layers": {"W(110)": {"form": "a layer of SiC₃H₇ and Cl from Si(nPr)Cl₃, held by Si–W bonds (Si(nPr)Cl₃ → SiC₃H₇* + 3 Cl*)", "molecules_in_the_cell": 2, "molecules_per_nm2": 1.3, "height_Å": 5.7, "bonds_to_the_face_of_its_largest_fragment": {"Si–W": {"for_each_molecule": 4.0, "mean_Å": 2.63}}, "share_of_the_face_hidden_from_above": 0.71, "widest_opening_from_above_Å": 2.8, "widest_opening_with_one_missing_Å": 6.2, "energy_of_adding_the_first_eV": {"r²SCAN+rVV10": -5.49, "rev-vdW-DF2": -4.98, "optB88-vdW": -4.84, "spread": "0.65 eV (12%)"}, "loss_by_heat": {"equation": "C₃H₇Si* → C₃H₇* + Si*", "doubts": ["Some of these results are doubtful; see the notes after them."], "reaction_energy_eV": {"r²SCAN+rVV10": 1.35, "rev-vdW-DF2": 1.24, "optB88-vdW": 1.3, "spread": "0.11 eV (8%)"}, "vibrations": "calculated and estimated", "log10_rate_of_crossing_its_top_per_molecule_per_second": {"r²SCAN+rVV10": [-5.0, -1.5, 0.9], "rev-vdW-DF2": [-3.5, -0.3, 1.9], "optB88-vdW": [-4.4, -1.0, 1.3], "spread": [1.5, 1.2, 1.0]}, "notes_on_the_results": {"doubts": ["By r²SCAN+rVV10 at 250 °C its product mostly falls back, so its rate of crossing is an upper limit on its decomposing by this path.", "In C₃H₇Si* → C₃H₇* + Si* nothing was followed to the gas. Its products lie where the path ended, which may be far above their lowest places. So the molecule may decompose nearly as fast as it crosses that top."]}}}, "Si₃N₄": {"form": "a layer of SiC₃H₇Cl₂ from Si(nPr)Cl₃, held by Si–N bonds, in place of some of the face's H (Si(nPr)Cl₃ + H* → SiC₃H₇Cl₂* + HCl)", "doubts": ["Some of these results are doubtful; see the notes after them."], "molecules_in_the_cell": 3, "molecules_per_nm2": 2.6, "height_Å": 5.2, "bonds_to_the_face": {"Si–N": {"for_each_molecule": 1.0, "mean_Å": 1.69}}, "share_of_the_face_hidden_from_above": 0.86, "widest_opening_from_above_Å": 2.5, "widest_opening_with_one_missing_Å": 4.0, "face's_protons_left_in_the_cell": {"N–H": 12}, "energy_of_adding_the_first_eV": {"r²SCAN+rVV10": -0.54, "rev-vdW-DF2": -0.52, "optB88-vdW": -0.7, "HSE06-D3(BJ)": -0.77, "ωB97M-V": -0.68, "spread": "0.25 eV (46%)"}, "loss_by_heat": {"equation": "C₃H₈Cl₂NSi* + H* → C₃H₉Cl₂NSi", "doubts": ["Some of these results are doubtful; see the notes after them."], "reaction_energy_with_the_by_product_in_the_gas_eV": {"r²SCAN+rVV10": 3.14, "rev-vdW-DF2": 2.82, "optB88-vdW": 3.2, "HSE06-D3(BJ)": 3.37, "ωB97M-V": 3.46, "spread": "0.64 eV (20%)"}, "vibrations": "calculated", "log10_rate_per_molecule_per_second": {"r²SCAN+rVV10": [-19.3, -13.1, -8.8], "rev-vdW-DF2": [-17.2, -11.4, -7.4], "optB88-vdW": [-18.3, -12.2, -8.0], "HSE06-D3(BJ)": [-19.6, -13.0, -8.7], "ωB97M-V": [-20.8, -14.1, -9.6], "spread": [3.6, 2.7, 2.2]}, "notes_on_the_results": {"doubts": ["The layer is crowded, in that its weakest molecule gains 0.6 eV less than a lone one in r²SCAN+rVV10. Any one molecule's loss can relieve that, so a fast loss may only thin the layer."]}}, "loss_by_H₂O": {"equation": "C₃H₇Cl₂Si* + H₂O → C₃H₈Cl₂OSi + H*", "doubts": ["Some of these results are doubtful; see the notes after them."], "reaction_energy_with_the_by_product_in_the_gas_eV": {"r²SCAN+rVV10": 0.12, "rev-vdW-DF2": 0.13, "optB88-vdW": 0.39, "HSE06-D3(BJ)": 0.38, "ωB97M-V": 0.38, "spread": "0.27 eV (225%)"}, "vibrations": "calculated", "log10_rate_per_molecule_per_second": {"r²SCAN+rVV10": [-7.1, -5.5, -4.3], "rev-vdW-DF2": [-7.6, -5.9, -4.6], "optB88-vdW": [-7.8, -6.0, -4.8], "HSE06-D3(BJ)": [-8.9, -6.9, -5.5], "ωB97M-V": [-9.1, -7.0, -5.6], "spread": [2.0, 1.5, 1.3]}, "notes_on_the_results": {"doubts": ["A stretch of its way has no located saddle, and a higher one may lie there.", "The layer is crowded, in that its weakest molecule gains 0.6 eV less than a lone one in r²SCAN+rVV10. Any one molecule's loss can relieve that, so a fast loss may only thin the layer."]}}, "notes_on_the_results": {"doubts": ["Its first molecule's energy is -0.54 eV in r²SCAN+rVV10, where the separate calculation of its reactions on the clean face gave -0.04, at another site or in another pose or cell."]}}}, "precursor_on_a_full_layer": {"W(110)": {"note": "These take the layer as given, though r²SCAN+rVV10 doesn't show it to stay at 350 °C.", "cell": "1.48 nm², with 112 atoms in the slab and its layer, 2×2 k-points and a cutoff of 510 eV", "not_searched": ["No further reaction was searched, since in the learned potential the precursor reacts freely with the face itself."], "whole_molecule": {"held_by": "bonding of its Cl to the face's W, bonding of its Hf to an inhibitor's Cl and bonding of its Hf to the face's W", "shortest_distances_Å": {"its Hf to the face's W": 3.39, "its Hf to an inhibitor's Cl": 2.81, "its Cl to the face's W": 2.51}, "height_of_its_Hf_above_the_undisturbed_layer's_highest_heavy_atom_Å": -1.1, "bader_charge_of_the_bound_molecule_e": -0.23, "binding_energy_eV": {"r²SCAN+rVV10": -1.05, "rev-vdW-DF2": -0.86, "optB88-vdW": -0.98, "spread": "0.19 eV (18%)"}, "vibrations": "estimated", "desorption": {"log10_prefactor_per_second_at_250_C": 18.3, "log10_rate_constant_per_second": {"r²SCAN+rVV10": [6.5, 8.8, 10.3], "rev-vdW-DF2": [8.8, 10.6, 11.9], "optB88-vdW": [7.3, 9.4, 10.9], "spread": [2.3, 1.8, 1.6]}}}, "other_reactions": [{"equation": "HfCl₄ → its products* (Hf–Cl parted)", "doubts": ["Some of these results are doubtful; see the notes after them."], "r²SCAN+rVV10": {"reaction_energy_eV": -1.46}, "notes_on_the_results": {"doubts": ["No barrier was found.", "At 250 °C its product mostly falls back.", "That nothing hinders its way from the gas is the learned potential's finding alone.", "The search moved inhibitors by up to 1.8 Å across the face, and the energies include that. No barrier to those moves was calculated, so the layer may block more than this shows."]}}]}, "Si₃N₄": {"cell": "1.16 nm², with 141 atoms in the slab and its layer, 1×1 k-points and a cutoff of 510 eV", "whole_molecule": {"held_by": "bonding of its Hf to an inhibitor's Cl", "height_of_its_Hf_above_the_undisturbed_layer's_highest_heavy_atom_Å": -0.2, "bader_charge_of_the_bound_molecule_e": -0.02, "binding_energy_eV": {"r²SCAN+rVV10": -0.66, "rev-vdW-DF2": -0.55, "optB88-vdW": -0.81, "HSE06-D3(BJ)": -0.76, "ωB97M-V": -0.78, "spread": "0.26 eV (39%)"}, "vibrations": "estimated", "desorption": {"log10_prefactor_per_second_at_250_C": 18.8, "log10_rate_constant_per_second": {"r²SCAN+rVV10": [11.0, 12.5, "at once"], "rev-vdW-DF2": [12.3, "at once", "at once"], "optB88-vdW": [9.2, 11.0, 12.3], "HSE06-D3(BJ)": [9.7, 11.4, 12.6], "ωB97M-V": [9.5, 11.3, 12.5], "spread": [3.1, null, null]}}}, "fastest_reaction_by_r²SCAN+rVV10_at_250_C": {"equation": "N–H* + HfCl₄ → N–HfCl₃* + HCl", "doubts": ["Some of these results are doubtful; see the notes after them."], "sort": "exchange of its Cl with the face's N–H", "lengths_at_its_top_Å": {"N–H, parting": 1.4, "Hf–Cl, parting": 3.86, "Hf–N, forming": 2.14}, "reaction_energy_with_the_by_product_in_the_gas_eV": {"r²SCAN+rVV10": 0.76, "rev-vdW-DF2": 0.9, "optB88-vdW": 0.71, "HSE06-D3(BJ)": 0.52, "ωB97M-V": 0.49, "spread": "0.41 eV (54%)"}, "desorption_barrier_of_the_by_product_eV": {"r²SCAN+rVV10": 0.25, "rev-vdW-DF2": 0.23, "optB88-vdW": 0.27, "HSE06-D3(BJ)": 0.26, "ωB97M-V": 0.23, "spread": "0.04 eV (16%)"}, "vibrations": "from the clean face and estimated", "log10_prefactor_per_second_at_250_C": 13.1, "notes_on_the_results": {"doubts": ["Its saddle wasn't followed down to the reactants and the products."]}}, "other_reactions": [{"equation": "N–[C₃H₇Cl₂Si]* + HfCl₄ → N–HfCl₃* + [C₃H₇Cl₂Si]Cl, where the inhibitor's group is in square brackets", "doubts": ["Its way in between the inhibitors wasn't followed all the way from the gas, and may have a higher point."], "r²SCAN+rVV10": {"reaction_energy_with_the_by_product_in_the_gas_eV": 0.84}}]}}, "precursor_on_a_layer_with_one_molecule_missing": {"W(110)": {"note": "These take the layer as given, though r²SCAN+rVV10 doesn't show it to stay at 350 °C.", "cell": "1.48 nm², with 98 atoms in the slab and its layer, 2×2 k-points and a cutoff of 510 eV", "not_searched": ["No further reaction was searched, since in the learned potential the precursor reacts freely with the face itself."], "whole_molecule": {"held_by": "bonding of its Hf to the face's W and bonding of its Cl to the face's W", "shortest_distances_Å": {"its Cl to the face's W": 2.52, "its Hf to the face's W": 2.68}, "height_of_its_Hf_above_the_undisturbed_layer's_highest_heavy_atom_Å": -1.8, "bader_charge_of_the_bound_molecule_e": -0.7, "binding_energy_eV": {"r²SCAN+rVV10": -3.07, "rev-vdW-DF2": -2.73, "optB88-vdW": -2.75, "spread": "0.34 eV (11%)"}, "vibrations": "estimated", "desorption": {"log10_prefactor_per_second_at_250_C": 18.3, "log10_rate_constant_per_second": {"r²SCAN+rVV10": [-17.6, -10.7, -6.0], "rev-vdW-DF2": [-13.5, -7.4, -3.3], "optB88-vdW": [-13.7, -7.6, -3.4], "spread": [4.1, 3.3, 2.7]}}}, "fastest_reaction_by_r²SCAN+rVV10_at_250_C": {"equation": "HfCl₄ → its products* (Hf–Cl parted)", "doubts": ["Some of these results are doubtful; see the notes after them."], "sort": "the reaction of a pose as DFT relaxed it", "reaction_energy_eV": {"r²SCAN+rVV10": -3.16, "rev-vdW-DF2": -2.81, "optB88-vdW": -2.75, "spread": "0.41 eV (13%)"}, "vibrations": "estimated", "notes_on_the_results": {"doubts": ["No barrier was found on the path to its product, so its rate is an upper limit.", "That nothing hinders its way from the gas is the learned potential's finding alone."]}}, "other_reactions": [{"equation": "HfCl₄ → HfCl₃* + Cl*", "r²SCAN+rVV10": {"reaction_energy_eV": -3.09}, "notes_on_the_results": {"doubts": ["At 250 °C its product mostly falls back."]}}]}, "Si₃N₄": {"cell": "1.16 nm², with 129 atoms in the slab and its layer, 1×1 k-points and a cutoff of 510 eV", "whole_molecule": {"held_by": "bonding of its Hf to an inhibitor's Cl", "shortest_distances_Å": {"its Hf to an inhibitor's Cl": 2.9}, "height_of_its_Hf_above_the_undisturbed_layer's_highest_heavy_atom_Å": 0.8, "bader_charge_of_the_bound_molecule_e": -0.03, "binding_energy_eV": {"r²SCAN+rVV10": -0.54, "rev-vdW-DF2": -0.43, "optB88-vdW": -0.65, "HSE06-D3(BJ)": -0.66, "ωB97M-V": -0.62, "spread": "0.23 eV (43%)"}, "vibrations": "estimated", "desorption": {"log10_rate_constant_per_second": {"r²SCAN+rVV10": [12.4, "at once", "at once"], "rev-vdW-DF2": ["at once", "at once", "at once"], "optB88-vdW": [11.0, 12.5, "at once"], "HSE06-D3(BJ)": [11.0, 12.5, "at once"], "ωB97M-V": [11.4, 12.8, "at once"]}}}, "fastest_reaction_by_r²SCAN+rVV10_at_250_C": {"equation": "N–[C₃H₇Cl₂Si]* + HfCl₄ → N–HfCl₃* + [C₃H₇Cl₂Si]Cl, where the inhibitor's group is in square brackets", "doubts": ["Some of these results are doubtful; see the notes after them."], "sort": "an attack across the Si–N bond that anchors the inhibitor", "lengths_at_its_top_Å": {"Si–N, parting": 2.17, "Si–Cl, forming": 2.15, "Hf–N, forming": 2.22}, "reaction_energy_with_the_by_product_in_the_gas_eV": {"r²SCAN+rVV10": 0.44, "rev-vdW-DF2": 0.56, "optB88-vdW": 0.65, "HSE06-D3(BJ)": 0.37, "ωB97M-V": 0.37, "spread": "0.28 eV (64%)"}, "desorption_barrier_of_the_by_product_eV": {"r²SCAN+rVV10": 0.69, "rev-vdW-DF2": 0.64, "optB88-vdW": 0.91, "HSE06-D3(BJ)": 0.87, "ωB97M-V": 0.82, "spread": "0.27 eV (39%)"}, "vibrations": "estimated", "log10_prefactor_per_second_at_250_C": 13.1, "notes_on_the_results": {"doubts": ["Its saddle is so flat that the precursor's and the reacting atoms' vibrations show no unstable mode, so it may be only a shoulder."]}}, "other_reactions": [{"equation": "N–H* + HfCl₄ → N–HfCl₃* + HCl", "doubts": ["Some of these results are doubtful; see the notes after them."], "r²SCAN+rVV10": {"reaction_energy_with_the_by_product_in_the_gas_eV": 0.87}, "notes_on_the_results": {"doubts": ["Its saddle wasn't followed down to the reactants and the products.", "In the learned potential its products didn't keep the equation's bonds while they lay together on the surface, so only their energy apart is given."]}}]}}, "comparison": {"about": "These are calculated steps on ideal slabs, and no forecast of whether or where a film grows, even where the methods agree. A rule that we built on such steps called 22 of 50 published cases of selective deposition rightly (44%), where always saying “no selectivity” gets 25. What follows comes from the same states as the rates above. The precursor's uptake is how often an empty site gains it for at least a second. Where the bound molecule stays that long, every collision is assumed to count, less any that a calculated saddle before that state turns back. Otherwise it's the collisions times the chance of its likeliest reaction that leaves its central atom there. It has a range where a product can fall back or carry that atom off, or where the whole molecule, if it ignored its neighbours, would fill most sites but leaves within a second, as the further step that uses that state up takes a second or no time. Where r²SCAN+rVV10 has a by-product leave within that second, its calculated exit is the further step, and gives no range. By our own criterion the inhibitor stays where a lone molecule takes the layer's form within 100 s at 100 Pa, and then can't return to the gas within a second. A form that loses an H to a metal, or an acidic one to a bare metallic nitride's N or a metal's adsorbed O (whose hop to the metal is assumed), stays instead unless it's over 0.2 eV uphill in free energy, with that H adsorbed or gone as H₂ at 0.1 Pa, and always where we lack the H's energy. The layer is then taken to be complete, unless heat removes one of its molecules, or takes one over the top of a scission on a metal (other than a β hydrogen's), within a second, which may only thin it, and the precursor then has no rate. Nor has it where a form that wouldn't last crosses such a top, or loses one of two fragments other than H, sooner than it returns to the gas. Otherwise, where no form stays the surface is taken to be clean, though a few molecules may still break there, and where only another form does, whose layer wasn't calculated, the precursor has no rate. A layer is full by our own cut-off on what a further molecule gains, and a missing molecule's site is as it was before the inhibitor came. Further bonds, cross-links and reactions of a molecule's leftover ligands are left out, and only a few sorts of loss were searched. A form that has given off a by-product is assumed not to return, though on a hydroxylated oxide it might, by taking a neighbouring OH's proton.", "the_inhibitor's_fate": {"W(110)": {"r²SCAN+rVV10": ["stays", "stays", "thins or decomposes"], "rev-vdW-DF2": ["stays", "stays", "thins or decomposes"], "optB88-vdW": ["stays", "stays", "thins or decomposes"]}, "Si₃N₄": {"r²SCAN+rVV10": ["stays", "stays", "stays"], "rev-vdW-DF2": ["stays", "stays", "stays"], "optB88-vdW": ["stays", "stays", "stays"], "HSE06-D3(BJ)": ["stays", "stays", "stays"], "ωB97M-V": ["stays", "stays", "stays"]}}, "log10_of_the_precursor's_uptake_on_W(110)_over_that_on_Si₃N₄": {"without the inhibitor": {"r²SCAN+rVV10": [0.0, 0.0, 0.0], "rev-vdW-DF2": [0.0, 0.0, 0.0], "optB88-vdW": [0.0, 0.0, 0.0], "spread": [0.0, 0.0, 0.0]}}, "at_250_C": {"the inhibitor": "By r²SCAN+rVV10, on W(110) the inhibitor stays, and on Si₃N₄ it stays. On W(110) the inhibitor's own barrier is rough, as its top is no saddle. On W(110) heat breaks up a better-held molecule of the layer in very roughly 10^1 s (C₃H₇Si* → C₃H₇* + Si*, +1.3 eV), though its fragments lie so high, where its path ended, that they would nearly always rejoin. What that leaves can differ from the calculated gap. On W(110) one more molecule would still lower the free energy, by about 2.3 eV, so a real layer is probably denser, and may block better. On W(110) no rate is given for the layer's loss by H₂O. On Si₃N₄ each of its molecules keeps a reactive group on its Si, whose further reactions are left out.", "without the inhibitor": "By r²SCAN+rVV10, on W(110) the precursor binds by 3.1 eV and stays, and is assumed to be taken up at every collision, which is an upper limit, as any barrier on its way in is left out. On Si₃N₄ the precursor binds by 2.1 eV and stays, and is assumed to be taken up at every collision, which is an upper limit, as any barrier on its way in is left out. Its calculated uptake is within tenfold on the two by all 3 methods. It's over 1 s⁻¹ on both by all 3 methods."}}}